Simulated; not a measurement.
{"formula": "Zr2Pt2AlBi", "space_group": "I-42d", "property": "large polarons", "method": {"name": "r²SCAN, by Fröhlich's model and Feynman's solution of it, from the band masses, the Born charges and the vibrations at Γ", "program": "dft", "known_error": "In our tests on six simple semiconductors and halides, the electrons' coupling lay within 20% of the value that follows from measurements in five (listed by Devreese, arXiv:cond-mat/0004497) and was half of it in CuCl (whose measured phonon we took from memory), and holes, edges of d or f bands and compounds of Pb, Bi or Po weren't tested."}, "notes": ["Spin–orbit coupling is left out. Where an edge is made of the levels of Pt or Bi, other than s levels, it can change that carrier's mass severalfold, and the other values change with the mass.", "Masses are in electron masses, at the polar phonons' energy from each band edge, and α is the Fröhlich coupling. The model leaves out short-range forces, which can trap a carrier whatever its α.", "Here k is in the reciprocal vectors of the cell that is given.", "The remaining notes are on the crystal's structure and ground state.", "In an intermetallic compound, boride, carbide or silicide of a transition metal, the gap in r²SCAN can be too wide as well as too narrow.", "With spin–orbit coupling a gap in r²SCAN is usually too narrow, so it needn't be nearer the real one than the gap without."], "caution": "Some of these results are doubtful; see the notes after them.", "values": {"electron_frohlich_coupling": 0.257, "electron_polaron_binding_meV": 6.2, "electron_polaron_mass_m_e": 0.82, "hole_frohlich_coupling": 0.427, "hole_polaron_binding_meV": 10, "hole_polaron_mass_m_e": 2.0, "mean_longitudinal_polar_phonon_meV": 24}, "structure": {"cell": {"a": 6.366, "c": 12.704}, "sites": [["Zr", "8c", 0, 0, 0.2454], ["Pt", "8d", 0.2289, 0.25, 0.125], ["Al", "4a", 0, 0, 0], ["Bi", "4b", 0, 0, 0.5]], "relaxed_in": "r²SCAN", "starting_structure": "a calculated one from the Open Quantum Materials Database"}, "ground_state": {"method": "r²SCAN", "program": "dft", "energy_above_hull_meV_per_atom": 0, "magnetic_order": "none"}, "notes_on_the_results": {"notes": ["ε∞ is 17.32 and ε₀ is 21.9, and 1/ε∞ − 1/ε₀, as a mean over directions, is 0.0120. The longitudinal polar modes that screen most lie between 13 and 35 meV.", "Electrons, at Γ: the conductivity mass is 0.79, and α uses ⟨√m⟩² = 0.79. Summed over the polar modes, α is 0.26, and with a mean phonon of 24 meV the length √(ħ/2mω) is 14.3 Å. The polaron is bound by 6.2 meV, and its mass is 0.82. Another valley at a point near k = (0.12, 0, 1), 0.09 eV further from the gap, is left out.", "Holes, at Γ: the conductivity mass is 1.9, and α uses ⟨√m⟩² = 2.2, over 3 bands. Summed over the polar modes, α is 0.43, and with a mean phonon of 24 meV the length √(ħ/2mω) is 8.6 Å. The polaron is bound by 10.2 meV, and its mass is 2.0. By direction and band, the masses run from about 0.27 to 10 or more, so one mass stands for them only roughly.", "Each band within 0.12 eV of an edge is calculated out to 0.4 Å⁻¹ from it, and interpolated smoothly between the calculated directions. The conductivity mass is from the carriers' mean squared speed in those bands, by Boltzmann's weights. Their kT is set to two fifths of the phonons' energy, so that a parabolic band's current would be carried at that energy.", "For the coupling and the range of masses, a band is taken as a parabola in each direction, which understates α and the polaron's mass where it flattens further out. Where it doesn't reach the phonons' energy, the parabola is fitted where it comes nearest to that, and is rough. In the coupling, a split-off band counts by its Boltzmann factor at 300 K, or is left out if it's over 0.04 eV away and flat in some direction. A polaron's mass is the conductivity mass times the factor that Feynman's whole solution gives for the ellipsoid that best fits its band.", "With so narrow a calculated gap, ε∞ and a light band's mass can be far off, and the polarons' values with them."]}, "run_times": {"this_property": ["r²SCAN DFPT Γ-point phonons, permittivity and Born charges with their ground state (12 atoms, 5×5×5 k-mesh, further k-points of its own for the field's response): 93 s on 16 vCPUs (AMD EPYC).", "r²SCAN single point with band energies, 4 runs (12 atoms, 32 k-points): from 8 s (bands at 10 k-points) to 19 s (bands at 49 k-points) on 4 vCPUs (AMD EPYC), summing to 49 s.", "r²SCAN single point with band energies (12 atoms, 32 k-points, bands at 169 k-points): 85 s on 4 vCPUs (Intel Xeon).", "Together these used 34 vCPU-minutes."]}}